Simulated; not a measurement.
{"formula": "CaNiP4O12", "space_group": "C2/c", "property": "lattice thermal conductivity", "of": {"temperature_K": 600}, "method": {"name": "the phonons' Boltzmann equation with three-phonon, four-phonon and isotope scattering but none by spins, and wave-like tunnelling between branches, on forces from r²SCAN+U", "program": "The DFT code, phono3py 4.13 and FourPhonon 1.3, with our own scripts for the force constants", "known_error": "In our tests near 300 K, some in PBEsol, crystals that were too anharmonic for this method or had imaginary modes came out at 0.3 to 4 times the measured value."}, "notes": ["The crystal is taken as perfectly ordered, and any mixing of its elements on one kind of site, as in a solid solution, would usually lower the conductivity, and greatly if their masses differ widely.", "The forces are those of the antiferromagnetic state that was calculated, at 0 K. Heat that the spins carry is left out, and so is their scattering of phonons. That scattering would lower the lattice's part, above all where the spins are disordered. In our test at 300 K, MnF₂, MnO and MnTe, and NiO and Fe₂O₃ with a U, came out at 0.7 to 1.4 times their measured conductivities, but Cr₂O₃ at 3.4 times.", "An element's sites are numbered in the order in which the structure lists them.", "Wavevectors q are in the reciprocal axes of the conventional cell.", "The remaining notes are on the crystal's structure and ground state.", "In our tests on oxides of divalent Mn or Ni, the gap in r²SCAN with a U was mostly too narrow, by up to 1.8 eV.", "r²SCAN+U can choose the wrong magnetic order, or give one to a crystal that really has none."], "caution": "Some of these results are doubtful; see the notes after them.", "values": {"conductivity_W_per_m_K": null}, "structure": {"cell": {"a": 12.15, "b": 8.711, "c": 9.785, "beta": 118.21}, "sites": [["Ca", "4e", 0, 0.5509, 0.25], ["Ni", "4c", 0.25, 0.25, 0], ["P", "8f", 0.0024, 0.2195, 0.4704], ["P", "8f", 0.1919, 0.0017, 0.6975], ["O", "8f", 0.0393, 0.3609, 0.4209], ["O", "8f", 0.0583, 0.2346, 0.9266], ["O", "8f", 0.0863, 0.1188, 0.1789], ["O", "8f", 0.1227, 0.1121, 0.5512], ["O", "8f", 0.2119, 0.4163, 0.8289], ["O", "8f", 0.2356, 0.0849, 0.845]], "relaxed_in": "r²SCAN+U (U = 2.4 eV on Ni)", "starting_structure": "a calculated one from the Materials Project"}, "ground_state": {"method": "r²SCAN+U", "program": "dft", "energy_above_hull_meV_per_atom": 2, "magnetic_order": "antiferromagnetic"}, "notes_on_the_results": {"notes": ["The conductivity isn't settled, since the calculation gives its phonons a mean width of 8.1% of their frequencies, which is too wide for the method, whose limit is 8%. That width may be the method's error, since the crystal has stiff bonds, with phonons up to 1358 cm⁻¹, and where such bonds swing, as in a molecular ion, this method can overstate four-phonon scattering. Without four-phonon scattering, whose calculated rates are unsure once they are so high, the mean width would be 3.4%. The fitted force constants give no imaginary phonon.", "The solution itself came to 1.18 W/(m K), as a mean over directions. That and the figures below may be far off, and count as no values. In our tests, crystals that were too anharmonic mostly came out at 0.4 to 0.9 times their measured conductivities, but CuI at 4 times. The force constants were fitted to the forces in 70 randomly displaced supercells, with Born charges found by perturbation theory with PBEsol+U, on the crystal as relaxed in that, with a U of 6.2 eV on Ni.", "By direction, the solution came to 1.10 W/(m K) along a, 1.27 along b and 1.04 along c, and its principal values are 0.99, 1.27 and 1.29. The lowest lies 25° from c.", "The heat capacity is 2.77 MJ/(m³ K). In displacements as large as classical thermal motion's, the cubic forces are 18% of the harmonic ones. The strongest bonds set that figure, which says little of a loosely held atom. Over all the modes, most of which carry little heat, the phonons' widths are on average 8.1% of their frequencies, and would be 3.4% without four-phonon scattering. Four-phonon collisions make 36% of the scattering of those that carry the heat.", "Half of the heat is carried by phonons below 58 cm⁻¹, and nine tenths below 427, in a spectrum that reaches 1358 and whose widest gap runs from 1149 to 1264. Half is carried by free paths of over 2.0 nm, in modes that hold 0.83% of the heat capacity. Half is carried by phonons that are faster than 2.5 km/s, and half by those that live longer than 1.1 ps. These medians follow whichever modes still carry the heat, so more scattering can raise them.", "By frequency, in steps of 100 cm⁻¹ from zero, the shares of the heat are 60, 17, 10, 2, 1, 4, 0 and 1%, with 5% above 800. By branch, counted from the lowest at each wavevector, the first 6 carry 32, 17, 4, 2, 0 and 2%, and the other 102 together 43%.", "These are the 8 modes with the largest shares of the heat on this mesh of 150 wavevectors, each with its number of equivalent wavevectors, its frequency, speed and lifetime, and their joint share: branch 1 at q = (0, 0, 1/5), ×2, 25 cm⁻¹, 4.0 km/s, 13 ps, 9.1%; branch 1 at q = (0, 1/5, 0), ×2, 23 cm⁻¹, 3.0 km/s, 10.0 ps, 4.0%; branch 1 at q = (1/3, 0, −1/5), ×2, 33 cm⁻¹, 3.3 km/s, 5.8 ps, 3.4%; branch 1 at q = (1/3, 1/5, −1/5), ×4, 36 cm⁻¹, 2.7 km/s, 5.4 ps, 3.3%; branch 1 at q = (1/3, 0, 0), ×2, 26 cm⁻¹, 2.5 km/s, 10 ps, 3.3%; branch 2 at q = (0, 1/5, 1/5), ×4, 34 cm⁻¹, 3.4 km/s, 2.8 ps, 2.6%; branch 1 at q = (0, 0, 2/5), ×2, 51 cm⁻¹, 3.9 km/s, 4.8 ps, 2.4%; branch 2 at q = (1/3, 1/5, −1/5), ×4, 45 cm⁻¹, 3.6 km/s, 2.2 ps, 2.4%. The modes nearest Γ also stand for the longer waves that the mesh misses, so their shares, and those of the lowest frequencies, depend on the mesh. The four-phonon rates are sampled at random, so the lifetime and share of a mode that is scattered mostly that way can be far off.", "It would be 49% higher without four-phonon scattering, the same with one isotope of each element, and the same by relaxation times. Tunnelling between modes gives 61% of it, or 0.73 W/(m K), which is left out of the shares of the heat above. Our own correction for the longest sound waves, which phono3py's mesh samples poorly, gives 6% of the conductivity. In grains of 100 nm, whose walls scatter every phonon, it is 1.14 W/(m K), or 97% as much. That includes 0.73 W/(m K) of tunnelling, which was calculated again with the walls' scattering added to the modes' widths. Of the heat in those grains, tunnelling aside, half is carried below 77 cm⁻¹ and nine tenths below 518, and the lowest three branches carry 48%. With tunnelling, the conductivity within such a grain is 1.05 W/(m K) along a, 1.24 along b and 1.01 along c. Tunnelling isn't calculated again for the mean values without four-phonon scattering and with one isotope of each element, but is held at 0.73 W/(m K).", "By the fitted force constants, the lowest optical mode at Γ is 69 cm⁻¹, with 78% of its kinetic energy on O (30% on O4 and 23% on O1) and 14% on Ca; and the lowest mode of the waves that double the cell, at the zone-boundary point q = (1, 0, 0), is 48 cm⁻¹, with 61% of its kinetic energy on O (16% on O6 and 13% on O4) and 30% on P (21% on P2). A mode can be low because its atoms are heavy, so these shares needn't show which atom is held most loosely.", "At 600 K its phonons are strongly damped. Heat then also shifts their frequencies, which is left out, and can change the value by a third or more. The widths and the four-phonon share may be too high, and the conductivity too low, since the crystal has stiff bonds, with phonons up to 1358 cm⁻¹, and where such bonds swing, as in a molecular ion, this method can overstate four-phonon scattering.", "A separate calculation of its harmonic spectrum, by frozen waves, found no imaginary mode at its own wavevectors."]}, "run_times": {"this_property": ["Drawing of randomly displaced supercells: 5 s on 4 vCPUs (AMD EPYC).", "r²SCAN+U single point, 74 runs (spin-polarised): from 22 s (108 atoms, 2 k-points) to 2.3 min (180 atoms, 6 k-points) on 16 vCPUs (AMD EPYC), summing to 66 min.", "PBEsol+U single point, 2 runs (36 atoms, spin-polarised): 8 s (3×3×3 k-mesh) and 33 s (84 k-points) on 16 vCPUs (AMD EPYC).", "PBEsol+U relaxation (36 atoms, 3×3×3 k-mesh, spin-polarised, 7 steps): 28 s on 16 vCPUs (AMD EPYC).", "PBEsol+U single point with band energies, 2 runs (36 atoms, 84 k-points, spin-polarised): 49 s (bands at 54 k-points) and 87 s (bands at 132 k-points) on 16 vCPUs (AMD EPYC).", "PBEsol+U DFPT permittivity and Born charges with their ground state (36 atoms, 3×3×3 k-mesh, further k-points of its own for the field's response, spin-polarised): 93 s on 16 vCPUs (AMD EPYC).", "phono3py and FourPhonon, phonon Boltzmann transport with three-phonon scattering and randomly sampled four-phonon processes, after a fit of force constants to given forces (36 atoms, 150 three-phonon q-points): 14 min on 16 vCPUs (AMD EPYC).", "Together these used 22 vCPU-hours."]}}